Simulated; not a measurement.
{"formula": "NpTiI6", "space_group": "P-31m", "property": "magnetic ordering temperature, exchange couplings and magnons", "method": {"name": "r²SCAN+U+rVV10 (U = 1.4 eV on Ti) fit to collinear orders' energies, with a classical Monte Carlo", "program": "The DFT code and UppASD 6.0.2", "known_error": "On oxides and fluorides with a U it was mostly too low, and came within a quarter of the measured ordering temperature for 7 of 9 in our first test but only 1 of 11 in a second, where it gave 0.1 to 2 times the measured one, and it was far too high for a ferromagnetic iodide."}, "notes": ["These values belong to the calculated collinear order, which may well not be the real one, and another order would have others.", "The couplings are from the energies of collinear orders, with the relaxed crystal held. 13 runs were made, in cells of up to 32 atoms. The k-meshes have 16 to 60 points.", "The Curie–Weiss temperature is much rougher than an ordering temperature, and can have the wrong sign where couplings compete.", "With a U the couplings and magnons may still be too strong. Classical spins order too low, which can hide that in the temperature.", "The remaining notes are on the crystal's structure and ground state.", "A partly filled 5f shell has several states in r²SCAN, and a calculation can end in one that is up to 0.1 eV per atom above the lowest, with another gap and another ranking of the magnetic orders.", "The ground state's moments on neptunium are the spins alone, without the orbital moments that spin–orbit coupling brings. The real moments on neptunium, and their order, may be quite different, or they may vanish.", "r²SCAN puts the filled 5f levels of neptunium too high and the empty ones too low, so the real gap may be much wider than r²SCAN's, as it was by 1.5 to 2 eV in our tests of three dioxides.", "With spin–orbit coupling a gap in r²SCAN+U+rVV10 is usually too narrow, so it needn't be nearer the real one than the gap without.", "r²SCAN+U+rVV10 can choose the wrong magnetic order, or give one to a crystal that really has none."], "caution": "Some of these results are doubtful; see the notes after them.", "structure": {"cell": {"a": 7.267, "c": 7.279}, "sites": [["Np", "1a", 0, 0, 0], ["Ti", "1b", 0, 0, 0.5], ["I", "6k", 0.3223, 0, 0.2781]], "relaxed_in": "r²SCAN+U+rVV10 (U = 1.4 eV on Ti)", "starting_structure": "a calculated one from the Alexandria database"}, "values": {"curie_temperature_K": null}, "ground_state": {"method": "r²SCAN+U+rVV10", "program": "dft", "energy_above_hull_meV_per_atom": 39, "magnetic_order": "ferrimagnetic", "kind_of_order_is_decided_in_this_method": false}, "notes_on_the_results": {"notes": ["The fit is too poor for any of the figures below to be given as a value. Such a misfit comes from couplings of more than two spins, from orbitals that are filled differently in different orders, or from longer couplings than could be fitted.", "They are fitted to E = −Σ J e·e over pairs of unit vectors, so a positive J favours parallel spins. There are 5 couplings, out to 7.3 Å, which take in those of longer bonds. Of the couplings, 4 are too small to tell from none, and taken as none. The fit misses the energies by 26 meV per spin, where those energies span 83 meV per spin. The spins are Np 4.0 and Ti 1.0 μB, by the orders' net moments. Spin–orbit coupling is left out, and the functional describes the f moments of Np badly, so what follows may be far from the truth.", "The chief couplings in meV, each with the first atom's number of such neighbours: Np–Np +21.2 (2 at 7.28 Å).", "All of one atom's couplings add up to: Np +42.3, Ti 0.00 meV.", "In the model this order is stable against every small turn, so no spiral, canting or other order lies lower.", "In a classical Monte Carlo (UppASD) it orders at 3.2 K, against 164 K in mean field. Its couplings of over a twentieth of the strongest join the spins only into chains. The Monte Carlo's figure then rests on what little holds the order together, and on the shape of the sample that was simulated, so it isn't given as a value. Whether and where the real crystal orders would also depend on quantum fluctuations and on the anisotropy, which is left out. The Curie–Weiss temperature is +154 K for these classical spins.", "Magnons, by UppASD's linear spin-wave theory without anisotropy: their band is 42 meV wide, and some spins twist almost freely, at least in one direction, so no stiffness is given for the long waves.", "With the same couplings, quantum spins that all had one S would have mean-field and Curie–Weiss temperatures (S + 1)/S times as large as these classical ones. But the model's moments differ in size, and if the real spins do too, no such factor holds.", "The remaining notes are on the crystal's structure and ground state.", "The crystal's relaxation began in space group C2/m with 8 atoms in the primitive cell, and ended within 0.03 Å of the higher symmetry of space group P-31m.", "The magnetic order is undecided, since the lowest states are too close to rank with confidence."]}, "run_times": {"this_property": ["r²SCAN+U+rVV10 single point, 2 runs (8 atoms, 60 k-points, spin-polarised): 2.9 to 9.5 min each on 4 vCPUs (Intel Xeon).", "r²SCAN+U+rVV10 single point, 10 runs (spin-polarised): from 92 s to 14 min (both of those: 16 atoms, 32 k-points) on 16 vCPUs (Intel Xeon), summing to 78 min.", "r²SCAN+U+rVV10 single point (32 atoms, 16 k-points, spin-polarised): 28 min on 32 vCPUs (Intel Xeon).", "UppASD, classical Heisenberg Monte Carlo temperature scan with the model's ground state and spin waves (2 spins and 1 coupling per cell, supercells of some thousands of spins): 28 s on 16 vCPUs (AMD EPYC).", "Together these used 36 vCPU-hours."]}}